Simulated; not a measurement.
{"formula": "UNi2B2C", "space_group": "I4/mmm", "property": "plasma frequency and Fermi velocity", "method": {"name": "r²SCAN", "program": "The DFT code and BoltzTraP2 26.3.1", "known_error": "In our tests on 28 metals, its plasma frequencies missed the measured ones by 13% in the median and were mostly too high, most of all in the magnets Fe and FeSn, at 1.7 and 2.6 times the measured."}, "notes": ["BoltzTraP2 interpolated the bands from 1171 irreducible k-points. The sums over the Fermi surface are at 300 K, without spin–orbit coupling, averaged over magnetic domains. The plasma frequency is Drude's, unscreened. All electrons are taken to have one mean free path λ, which isn't calculated. Correlations that make electrons heavier are left out.", "In reality an actinide's 5f bands are much changed by spin–orbit coupling and by correlation, which are left out, so these figures are only a rough guide wherever those bands reach the Fermi level.", "These are the figures of the magnetic order that is given, and can change much with that order.", "The remaining notes are on the crystal's structure and ground state.", "A partly filled 5f shell has several states in r²SCAN, and a calculation can end in one that is up to 0.1 eV per atom above the lowest, with another gap and another ranking of the magnetic orders. In our tests, r²SCAN's volumes for metals with moments on uranium ran from 4% too small to 7% too large.", "DFT can miss strong correlation in the 5f bands of uranium, so the real states at the Fermi level may be quite different.", "r²SCAN can give a metal moments that are too large, or that the real one lacks, and can choose the wrong order."], "caution": "The crystal's structure or ground state is in some doubt; see the notes after the results.", "structure": {"cell": {"a": 3.521, "c": 10.411}, "sites": [["U", "2a", 0, 0, 0], ["Ni", "4d", 0, 0.5, 0.25], ["B", "4e", 0, 0, 0.3549], ["C", "2b", 0, 0, 0.5]], "relaxed_in": "r²SCAN", "starting_structure": "a calculated one from the Materials Project"}, "values": {"plasma_frequency_eV": 2.56, "rms_fermi_velocity_1e5_m_per_s": 1.78, "resistivity_times_mean_free_path_1e-16_ohm_m2": 15.1, "lowest_plasma_frequency_eV": 2.5, "highest_plasma_frequency_eV": 2.67, "resistivity_times_mean_free_path_along_best_axis_1e-16_ohm_m2": 14.9, "resistivity_times_mean_free_path_along_worst_axis_1e-16_ohm_m2": 15.6}, "ground_state": {"method": "r²SCAN", "program": "dft", "energy_above_hull_meV_per_atom": 0, "magnetic_order": "antiferromagnetic"}, "notes_on_the_results": {"notes": ["The plasma frequency is 2.50 eV in the ab plane and 2.67 along c, with a root mean square of 2.56.", "The resistivity times λ is 14.9 × 10⁻¹⁶ Ω m² in the ab plane and 15.6 along c, with a harmonic mean of 15.1.", "The remaining notes are on the crystal's structure and ground state.", "The ground state's moments on uranium are the spins alone, without the orbital moments that spin–orbit coupling brings. The real moments on uranium, and their order, may be quite different, and in many such metals they vanish.", "In its magnetic order, a distortion strains the crystal by up to 0.9%, which is averaged out in the structure that is given."]}, "run_times": {"this_property": ["r²SCAN single point with band energies, 6 runs (12 atoms, 784 k-points, spin-polarised): from 68 s (bands at 184 k-points) to 1.9 min (bands at 585 k-points) on 16 vCPUs (AMD EPYC), summing to 7.9 min.", "BoltzTraP2, band interpolation and Boltzmann transport, 3 runs (12 atoms, 14 bands): from 5 s (184 irreducible k-points) to 11 s (1,171 irreducible k-points) on 4 vCPUs (AMD EPYC), summing to 21 s.", "Together these used 2.1 vCPU-hours."]}}